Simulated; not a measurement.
{"material": "amorphous SiO₂/largely crystalline HfO₂ with an oxide layer of 75% Lu and 25% Gd", "family": "dipole layers between amorphous silica and largely crystalline hafnia", "design": {"dopant": "Lu", "codopant": "Gd", "share": 25}, "added_cations_1e14_per_cm2": {"Gd": 1.81, "Lu": 5.44}, "method": "Learned potentials made this structure. NEP89 quenched the two films, and PET-MAD relaxed them, and then, with every mass set to 25 u, melted the middle of the stack at 5000 K, held it at 3200 K for 4.5 ps, cooled it to 1400 K in 9 ps and then to 100 K, and relaxed it. r²SCAN in VASP at 420 eV (PAW, Γ point, dipole correction) then relaxed it for up to 12 steps, towards 0.12 eV/Å. Atoms tagged 0 stayed where the potentials put them, and those tagged 2 moved as one body. A threshold shift is the vacuum step of a blank, which is the same stack with a layer of HfO₂, less this stack's. The learned potential is poor for open 4f shells, so it melted Y in place of Gd, and only the DFT relaxation tells the two apart. There Gd is trivalent, with its 4f electrons held in the core, so their levels are left out of the gap. Our DFT code has no PAW file of Eu, Gd or Yb with 4f in the core, so VASP calculated these cells. The undoped ones are our DFT code's.", "check_against_measurements": "This method missed its check: for six elements, differences between mean shifts were 0.32 V off, where 0.25 was allowed and predicting no change gives 0.44. That supports a large change's direction, and not its size. The other quantities are unchecked. Measured with Gd alone, in other stacks: about −0.35 V from a cap of unknown dose, though +0.11 V without the gate's silicon overlayer (Caraveo-Frescas et al., Applied Physics Letters, 2012). No measured shift was compared for Lu.", "limits": "There is no silicon channel, gate metal or fixed charge, and the layer was put at the interface by hand. The potentials have no explicit long-range electrostatics. PET-MAD's energies favour large dipoles more than r²SCAN's do, so it probably exaggerates differences between layers. The slab's free faces can set its gap. The melt's height is fixed by an assumed volume for each oxide, which the added thickness mostly repeats.", "note": "This is one small glass. Its step scatters from glass to glass by 0.6 to 1.2 V, depending on the layer, so only the mean of many is a prediction. A state's shares are of its weight inside VASP's PAW spheres, and another division would give other shares.", "zero_of_the_shifts": "The blank only adds HfO₂ to HfO₂, which should shift nothing, yet its vacuum step lies 0.26 ± 0.05 V from that of the stack with no layer, for an unknown cause. So the zero of these shifts is unsure by about that much, and those from the blank were mostly more negative than the measured ones.", "threshold_shift_of_all_cells_V": {"mean": -0.373, "standard_error": 0.072, "cells": 128, "mean_from_the_stack_with_no_layer": -0.108}, "r2SCAN": {"vacuum_step_hafnia_less_silica_eV": -1.836, "slab_gap_eV": 4.027, "highest_filled_state_shares": {"O": 0.96, "Si": 0.01, "Hf": 0.0, "Lu": 0.03, "Gd": 0.0}, "lowest_empty_state_shares": {"O": 0.14, "Si": 0.0, "Hf": 0.84, "Lu": 0.02, "Gd": 0.0}, "threshold_shift_V": 0.292, "largest_force_left_eV_per_angstrom": 0.632, "dopants": {"Gd": {"effective_coordination_number": 5.44, "oxygen_bond_angstrom": 2.301, "share_of_its_oxygens_on_Si": 0.45, "share_of_its_oxygens_on_Hf": 0.82}, "Lu": {"effective_coordination_number": 5.27, "oxygen_bond_angstrom": 2.198, "share_of_its_oxygens_on_Si": 0.62, "share_of_its_oxygens_on_Hf": 0.48}}, "Si_O_Si_bridges": 38, "oxygens_on_one_Si": 21, "O_O_bonds": 0}, "structure_from_the_learned_potentials": {"cell_angstrom": [10.5, 10.5, 29.0], "elements": "O Si Si Si O O O Si O O O O O O O Si O O Si Si O O Si O O Si O O Si O Si O Si O Si O O O Si O O O O O Si Si O O O Si O O O O Si O O Si O O O O O Si O Si O Si Si Si O O O O O Hf O Hf O O Hf Hf Hf Hf Hf O O O Hf O O O O Hf O Hf O O O O O O O O O O O O O Hf O Hf Hf O Hf Hf O O O O Hf Hf O O O Hf O O Hf O Hf Hf Hf O O O Hf O O O O Hf O O O O O Lu Lu O O O Lu O Lu O O Gd Lu Gd O O Lu O", "tags": "11101010011010101100010010001110100001111110111101101010100001010011101011112111111121212122222122121222122212212221111121112221112222112212212111111111111111111111", "positions_angstrom": [[0.014, 8.962, 12.227], [6.316, 10.032, 10.047], [3.344, 9.614, 13.111], [6.634, 8.382, 7.383], [5.842, 4.065, 14.278], [3.826, 2.789, 8.698], [6.948, 1.03, 10.036], [9.465, 2.589, 8.151], [0.504, 2.255, 7.687], [0.015, 9.491, 14.797], [2.11, 4.411, 9.957], [0.215, 10.23, 7.645], [5.134, 6.774, 10.349], [9.564, 5.928, 5.964], [1.143, 7.345, 16.405], [0.152, 10.073, 6.009], [0.285, 6.258, 10.704], [7.101, 5.532, 11.344], [8.408, 1.641, 5.714], [4.251, 2.934, 7.159], [5.741, 6.997, 7.385], [9.209, 7.079, 15.906], [5.97, 5.375, 7.306], [7.142, 5.053, 6.242], [9.285, 8.342, 10.214], [5.689, 0.572, 5.976], [8.088, 7.968, 6.84], [10.138, 7.206, 8.274], [1.852, 1.205, 11.426], [2.708, 5.659, 12.107], [5.917, 5.336, 10.241], [8.391, 1.663, 7.349], [3.426, 3.46, 10.09], [6.766, 9.087, 8.825], [2.854, 0.858, 6.022], [1.548, 0.157, 5.35], [4.211, 0.313, 5.306], [1.354, 0.995, 9.875], [0.161, 7.633, 9.727], [4.73, 10.0, 9.999], [4.336, 8.536, 12.425], [8.845, 4.423, 13.891], [0.297, 6.92, 13.888], [4.683, 4.481, 6.859], [0.614, 8.565, 13.629], [5.32, 0.226, 15.02], [6.282, 1.355, 14.418], [9.225, 2.312, 9.733], [3.076, 2.492, 6.097], [5.433, 5.436, 15.087], [3.06, 2.435, 11.329], [6.43, 4.784, 8.742], [7.038, 9.269, 11.326], [9.149, 4.119, 7.755], [8.899, 9.062, 11.631], [2.651, 0.53, 7.632], [1.626, 8.251, 9.724], [9.586, 7.378, 6.741], [9.504, 0.503, 5.316], [8.792, 3.213, 5.315], [6.974, 1.133, 5.126], [4.768, 4.197, 10.753], [6.045, 9.573, 6.47], [0.144, 6.434, 15.451], [5.433, 1.809, 7.013], [8.686, 4.574, 6.261], [7.942, 2.488, 12.064], [8.298, 1.507, 10.832], [1.417, 5.168, 11.274], [1.196, 0.878, 8.266], [8.364, 7.804, 12.668], [10.424, 8.464, 5.843], [6.115, 6.619, 14.234], [8.291, 9.688, 16.624], [1.369, 2.66, 20.051], [9.901, 3.954, 19.723], [10.145, 1.312, 22.059], [4.71, 1.467, 18.342], [2.206, 8.697, 13.778], [8.367, 2.639, 20.332], [2.436, 4.025, 16.145], [1.28, 1.69, 18.168], [9.885, 9.221, 19.772], [6.744, 9.047, 19.706], [6.645, 5.091, 23.448], [1.472, 8.278, 20.111], [4.897, 9.043, 23.812], [4.821, 2.625, 20.156], [4.897, 7.675, 22.342], [3.939, 0.214, 14.113], [3.141, 3.84, 21.862], [6.645, 6.559, 22.053], [10.149, 3.84, 21.865], [10.145, 5.089, 23.451], [3.143, 1.311, 22.057], [7.526, 2.847, 13.963], [4.892, 3.794, 23.812], [1.398, 9.04, 23.814], [8.397, 7.954, 20.292], [10.144, 6.559, 22.057], [5.19, 10.367, 19.521], [1.397, 3.793, 23.824], [1.394, 0.982, 23.874], [8.395, 0.986, 23.873], [3.01, 5.518, 17.785], [8.392, 6.238, 23.871], [6.652, 3.838, 21.865], [4.896, 0.984, 23.866], [4.913, 7.854, 20.21], [4.896, 2.425, 22.341], [6.653, 9.088, 21.859], [1.495, 6.929, 18.417], [1.394, 7.674, 22.339], [1.394, 6.236, 23.872], [8.396, 7.676, 22.34], [10.094, 8.998, 16.619], [8.251, 10.339, 19.323], [6.558, 2.429, 18.127], [8.872, 2.122, 15.26], [4.965, 0.64, 16.569], [10.145, 10.336, 23.445], [3.386, 9.283, 19.779], [3.208, 2.882, 17.857], [1.003, 5.305, 19.468], [3.147, 6.56, 22.057], [6.648, 10.34, 23.444], [10.147, 9.089, 21.858], [10.145, 7.851, 18.374], [6.734, 3.749, 19.706], [0.15, 10.446, 18.048], [1.394, 2.427, 22.348], [8.397, 2.429, 22.346], [3.144, 10.336, 23.444], [8.4, 3.794, 23.823], [8.258, 4.94, 19.23], [3.27, 8.006, 18.241], [3.144, 5.088, 23.449], [6.649, 1.31, 22.054], [6.352, 7.991, 18.041], [4.897, 6.236, 23.874], [8.399, 9.043, 23.815], [4.843, 6.622, 18.27], [3.144, 9.088, 21.857], [5.152, 5.138, 19.498], [0.635, 4.914, 15.703], [9.95, 2.653, 18.213], [1.269, 2.358, 16.315], [3.789, 4.126, 13.072], [9.132, 5.734, 12.322], [2.677, 10.332, 11.793], [5.828, 5.838, 16.617], [2.814, 0.432, 18.807], [6.232, 7.528, 12.291], [0.404, 4.346, 12.229], [3.101, 4.114, 19.68], [3.816, 5.256, 15.031], [9.028, 0.208, 11.443], [8.379, 1.35, 17.307], [0.22, 2.976, 14.062], [7.102, 7.862, 15.938], [5.923, 9.25, 14.91], [0.831, 1.601, 12.558], [3.576, 8.368, 10.406], [2.401, 3.292, 14.281]]}, "structure_after_r2SCAN": {"cell_angstrom": [10.5, 10.5, 29.0], "elements": "O Si Si Si O O O Si O O O O O O O Si O O Si Si O O Si O O Si O O Si O Si O Si O Si O O O Si O O O O O Si Si O O O Si O O O O Si O O Si O O O O O Si O Si O Si Si Si O O O O O Hf O Hf O O Hf Hf Hf Hf Hf O O O Hf O O O O Hf O Hf O O O O O O O O O O O O O Hf O Hf Hf O Hf Hf O O O O Hf Hf O O O Hf O O Hf O Hf Hf Hf O O O Hf O O O O Hf O O O O O Lu Lu O O O Lu O Lu O O Gd Lu Gd O O Lu O", "tags": "11101010011010101100010010001110100001111110111101101010100001010011101011112111111121212122222122121222122212212221111121112221112222112212212111111111111111111111", "positions_angstrom": [[0.042, 9.015, 12.238], [6.319, 10.044, 10.027], [3.424, 9.689, 13.094], [6.634, 8.382, 7.383], [5.771, 4.019, 14.248], [3.826, 2.789, 8.698], [6.962, 1.032, 9.96], [9.465, 2.589, 8.151], [0.504, 2.255, 7.687], [0.077, 9.514, 14.806], [2.093, 4.41, 9.944], [0.215, 10.23, 7.645], [5.115, 6.812, 10.339], [9.564, 5.928, 5.964], [1.062, 7.322, 16.38], [0.152, 10.073, 6.009], [0.3, 6.276, 10.698], [7.1, 5.592, 11.309], [8.408, 1.641, 5.714], [4.251, 2.934, 7.159], [5.741, 6.997, 7.385], [9.167, 7.053, 15.782], [5.97, 5.375, 7.306], [7.142, 5.053, 6.242], [9.313, 8.356, 10.235], [5.689, 0.572, 5.976], [8.088, 7.968, 6.84], [10.138, 7.206, 8.274], [1.869, 1.224, 11.402], [2.68, 5.59, 12.134], [5.904, 5.376, 10.224], [8.391, 1.663, 7.349], [3.431, 3.482, 10.076], [6.766, 9.087, 8.825], [2.854, 0.858, 6.022], [1.548, 0.157, 5.35], [4.211, 0.313, 5.306], [1.365, 0.999, 9.867], [0.174, 7.644, 9.715], [4.731, 10.047, 9.984], [4.375, 8.594, 12.379], [8.716, 4.493, 13.801], [0.363, 6.973, 13.82], [4.683, 4.481, 6.859], [0.69, 8.622, 13.617], [5.338, 0.216, 15.119], [6.471, 1.412, 14.992], [9.216, 2.34, 9.744], [3.076, 2.492, 6.097], [5.339, 5.39, 15.054], [3.072, 2.456, 11.32], [6.43, 4.784, 8.742], [7.034, 9.29, 11.315], [9.149, 4.119, 7.755], [8.915, 9.089, 11.642], [2.651, 0.53, 7.632], [1.641, 8.263, 9.71], [9.586, 7.378, 6.741], [9.504, 0.503, 5.316], [8.792, 3.213, 5.315], [6.974, 1.133, 5.126], [4.768, 4.23, 10.738], [6.045, 9.573, 6.47], [0.117, 6.435, 15.354], [5.433, 1.809, 7.013], [8.686, 4.574, 6.261], [7.777, 2.441, 12.048], [8.274, 1.509, 10.806], [1.396, 5.158, 11.263], [1.196, 0.878, 8.266], [8.36, 7.828, 12.665], [10.424, 8.464, 5.843], [5.976, 6.584, 14.176], [8.226, 9.672, 16.414], [1.177, 2.638, 19.975], [9.702, 3.874, 19.613], [9.952, 1.335, 21.97], [4.519, 1.426, 18.338], [2.285, 8.797, 13.804], [8.164, 2.624, 20.265], [2.365, 3.997, 16.113], [1.085, 1.659, 18.106], [9.677, 9.194, 19.667], [6.544, 9.052, 19.629], [6.452, 5.114, 23.359], [1.279, 8.215, 20.056], [4.703, 9.066, 23.724], [4.63, 2.624, 20.108], [4.703, 7.698, 22.253], [4.085, 0.352, 14.014], [2.947, 3.863, 21.773], [6.452, 6.581, 21.964], [9.955, 3.863, 21.776], [9.951, 5.112, 23.362], [2.95, 1.334, 21.968], [7.519, 2.886, 13.929], [4.699, 3.816, 23.724], [1.204, 9.062, 23.725], [8.196, 7.976, 20.216], [9.951, 6.582, 21.969], [4.978, 10.353, 19.539], [1.204, 3.816, 23.736], [1.201, 1.005, 23.786], [8.202, 1.009, 23.784], [2.871, 5.496, 17.752], [8.198, 6.26, 23.783], [6.459, 3.861, 21.776], [4.703, 1.007, 23.778], [4.725, 7.832, 20.135], [4.702, 2.448, 22.252], [6.459, 9.111, 21.77], [1.319, 6.884, 18.375], [1.201, 7.697, 22.25], [1.2, 6.259, 23.783], [8.202, 7.699, 22.251], [10.016, 8.971, 16.557], [8.042, 10.278, 19.104], [6.332, 2.386, 18.071], [9.008, 2.182, 15.069], [4.774, 0.414, 16.659], [9.952, 10.359, 23.356], [3.193, 9.257, 19.703], [3.076, 2.853, 17.812], [0.799, 5.221, 19.328], [2.953, 6.583, 21.968], [6.454, 10.362, 23.355], [9.954, 9.112, 21.769], [9.97, 7.814, 18.296], [6.55, 3.712, 19.616], [0.039, 10.376, 17.986], [1.201, 2.45, 22.26], [8.204, 2.452, 22.257], [2.951, 10.359, 23.355], [8.207, 3.817, 23.734], [8.074, 4.876, 19.122], [3.086, 7.977, 18.19], [2.951, 5.111, 23.36], [6.455, 1.333, 21.965], [6.151, 8.022, 17.959], [4.703, 6.259, 23.786], [8.205, 9.066, 23.726], [4.67, 6.619, 18.21], [2.951, 9.111, 21.768], [4.996, 5.12, 19.405], [0.61, 4.913, 15.554], [9.727, 2.528, 18.15], [1.127, 2.398, 16.291], [3.75, 4.067, 13.052], [9.112, 5.792, 12.255], [2.702, 10.37, 11.788], [5.705, 5.803, 16.588], [2.615, 0.419, 18.79], [6.231, 7.562, 12.28], [0.345, 4.365, 12.206], [2.954, 4.095, 19.599], [3.727, 5.211, 14.999], [9.018, 0.233, 11.447], [8.105, 1.362, 16.963], [0.23, 2.988, 13.987], [7.021, 7.787, 15.887], [5.93, 9.259, 14.816], [0.826, 1.636, 12.507], [3.583, 8.433, 10.378], [2.394, 3.211, 14.274]]}, "run_times": ["melt and quench of 2 cells with the learned potential PET-MAD, 64 runs (164 atoms): 4,223 to 5,994 s each on 4 vCPUs (AMD EPYC).", "r²SCAN relaxation in VASP, 128 runs (164 atoms): 2,207 to 19,687 s each on 16 vCPUs (AMD EPYC, Intel Xeon).", "HSE06 single point in VASP, 4 runs (164 atoms): 1,446 to 2,193 s each on 16 vCPUs (AMD EPYC)."]}